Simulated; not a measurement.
{"formula": "Ti13Ir8Al9", "space_group": "R3m", "property": "Mössbauer parameters", "of": {"nucleus": "193Ir"}, "method": {"name": "r²SCAN", "program": "dft", "known_error": "These runs use the DFT code's usual PAW data, as the ground state did."}, "notes": ["The hyperfine field rests on the calculated magnetic order, leaves out its orbital and dipolar parts, which can be as large, and isn't given as a value. It has hardly been tested at this nucleus, and may be several times off.", "Spin–orbit coupling is left out, which can move the gradients at and beside Ir. In our tests it moved some heavy elements' by next to nothing, and Bi's in Bi₂Se₃ by over half.", "The gradients are those of the magnetic state, whose order, uneven filling of the orbitals or slight distortion can give a site a gradient or an asymmetry that the structure's symmetry forbids.", "The remaining notes are on the crystal's structure and ground state.", "r²SCAN can give a metal moments that are too large, or that the real one lacks, and can choose the wrong order."], "structure": {"cell": {"a": 8.682, "c": 21.374}, "sites": [["Ti", "3a", 0, 0, 0], ["Ti", "9b", 0.1249, 0.8751, 0.3412], ["Ti", "9b", 0.1406, 0.8594, 0.6928], ["Ti", "9b", 0.1703, 0.8297, 0.8305], ["Ti", "9b", 0.1996, 0.8004, 0.2177], ["Ir", "3a", 0, 0, 0.1228], ["Ir", "3a", 0, 0, 0.6261], ["Ir", "9b", 0.1648, 0.8352, 0.9553], ["Ir", "9b", 0.1686, 0.8314, 0.4572], ["Al", "3a", 0, 0, 0.2422], ["Al", "3a", 0, 0, 0.4521], ["Al", "3a", 0, 0, 0.7766], ["Al", "9b", 0.1601, 0.8399, 0.0831], ["Al", "9b", 0.2079, 0.7921, 0.5708]], "relaxed_in": "r²SCAN", "starting_structure": "a guess, made by putting other elements into another crystal's structure, and relaxing or resizing it with learned potentials"}, "values": {"sites": {"Ir1": {"isomer_shift_mm_per_s": 1.59, "quadrupole_splitting_mm_per_s": -0.19, "Vzz_1e21_V_per_m2": -1.2, "asymmetry": 0, "Vzz_axis": "along c (along its bonds to Al and Ti)", "contact_hyperfine_field_T": null}, "Ir2": {"isomer_shift_mm_per_s": 2.82, "quadrupole_splitting_mm_per_s": -0.19, "Vzz_1e21_V_per_m2": -1.25, "asymmetry": 0, "Vzz_axis": "along c", "contact_hyperfine_field_T": null}, "Ir3": {"isomer_shift_mm_per_s": 1.48, "quadrupole_splitting_mm_per_s": -0.43, "Vzz_1e21_V_per_m2": -2.79, "asymmetry": 0.19, "Vzz_axis": "at 41° to its shortest bond (to Al)", "contact_hyperfine_field_T": null}, "Ir4": {"isomer_shift_mm_per_s": 1.21, "quadrupole_splitting_mm_per_s": -0.69, "Vzz_1e21_V_per_m2": -4.24, "asymmetry": 0.54, "Vzz_axis": "along its bonds to Al and Ti", "contact_hyperfine_field_T": null}}, "mean_isomer_shift_mm_per_s": 1.56}, "ground_state": {"method": "r²SCAN", "program": "dft", "energy_above_hull_meV_per_atom": 0, "magnetic_order": "ferrimagnetic"}, "notes_on_the_results": {"notes": ["The parameters are for atoms at rest. Velocities are for the γ ray of 73 keV. The splitting has the sign of eQVzz, for the ground level's tabulated quadrupole moment Q of +751 mb (Stone, IAEA, INDC(NDS)-0833, 2021). A site's number counts its element's sites in the structure's order.", "At Ir1 the calculation gives a contact hyperfine field of +2.3 T, counted as positive along the crystal's net spin moment.", "At Ir2 the calculation gives a contact hyperfine field of +4.9 T, counted as positive along the crystal's net spin moment.", "At Ir3 the calculation gives a contact hyperfine field of −0.7 T, counted as positive along the crystal's net spin moment.", "At Ir4 the calculation gives a contact hyperfine field of −2.0 T, counted as positive along the crystal's net spin moment.", "By Löwdin's projections in the DFT code, Ir2's d orbitals hold 7.89 electrons, and dxy + dx²−y² − (dxz + dyz)/2 − dz² is −0.01, with z along the axis of Vzz; Ir3's d orbitals hold 8.01 electrons, and dxy + dx²−y² − (dxz + dyz)/2 − dz² is +0.05, with z along the axis of Vzz; Ir4's d orbitals hold 8.04 electrons, and dxy + dx²−y² − (dxz + dyz)/2 − dz² is 0.00, with z along the axis of Vzz. These counts move charge from anions to cations, so they compare only between sites with like neighbours, and to about 0.03 electron. A positive imbalance makes Vzz more positive, but uneven p orbitals, which aren't counted, often outweigh it.", "The isomer shift is against Ir metal, from the density at the nucleus by a straight line that is fitted to the measured shifts of 7 sites. So few sites make the known error itself unsure, and five of them are complex ions, which we calculated in salts of our own choice."]}, "run_times": {"this_property": ["r²SCAN single point with electric field gradients (30 atoms, 6×6×6 k-mesh, spin-polarised): 6.0 min on 16 vCPUs (Intel Xeon).", "r²SCAN single point with electric field gradients on a coarser k-mesh as a check (30 atoms, 5×5×5 k-mesh, spin-polarised): 3.8 min on 4 vCPUs (Intel Xeon).", "r²SCAN single point (30 atoms, 6×6×6 k-mesh, spin-polarised): 3.9 min on 16 vCPUs (Intel Xeon).", "Together these used 2.9 vCPU-hours."]}}